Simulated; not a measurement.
{"what": "the F 1s, Si 2p and O 1s XPS lines at a defect", "defect": "a dangling bond on Si, backed by three Si (a centre of the Pb family)", "passivant": "F", "place": "0.8 Å into the Si from interface 2, Si(110) under SiO₂", "stack": "SiO₂ on Si(110)", "series": ["XPS lines: F on the dangling bonds in a stack of SiO₂ on Si(110)", "XPS lines: F, at the dangling bond that H124 leaves in a stack of SiO₂ on Si(110), and in stacks of the same bonding, by the channel's share of Ge"], "model": "The clean cell has 231 atoms and is 10.9 × 11.5 Å in the plane. It repeats 19 Å of Si and 12 Å of amorphous SiO₂, with no vacuum. In the plane the Si has r²SCAN's lattice constant (a = 5.444 Å). The film is one small, fully bonded network of about 2.3 g/cm³, which stands in for the glass. The channel's atoms with one, two and three bonds to O number 10, 1 and 0 at interface 1, and 10, 0 and 0 at interface 2. The cell is one of 48 networks that were annealed by switching bonds under a model of springs, with six H atoms on chosen sorts of site. The learned potential PET-MAD relaxed the lowest, and r²SCAN chose among eight for a low energy, a clean gap, a small field in the channel and a usual density. The cell was aged until 47 anneals and pushes with PET-MAD proposed nothing that r²SCAN put 0.01 eV lower. r²SCAN then relaxed its atoms and its period. A real interface has many local structures, and this is only one.", "method": "XPS binding energies by ΔSCF in VASP 6.6.1, with plane waves to 420 eV and PAW potentials, in the screened hybrid HSE06, the meta-GGA r²SCAN and the GGA PBEsol, each self-consistent. A binding energy is the total energy with one core electron taken from one atom, less the ground state's, with the atoms held. The valence electrons relax about the hole. The hole is spherical and has no spin, and the other core electrons are frozen, so there are no multiplets, spin–orbit splittings, satellites or widths. The structures were relaxed beforehand in our DFT code's HSE06. The runs have the one k-point (¼, ¼, ¼). The electron leaves the cell, and the hole's periodic images are removed by this study's own solution of Komsa and Pasquarello's model, with the layers' calculated optical permittivities. That leaves a lone hole at its nearest interface, with the thick layer on each side going on for ever, and with any layer of under 8.5 Å between them as it is. No layer has free carriers. The defect has the lowest form that a search found near its site, from starts that were built by rule or proposed by learned potentials. It's named as it was built, and its bonds show what it became. Only a few of the added and near atoms have a hole. Most near ones were picked for a bond to an added atom or for the largest change of their potential in our DFT code, so they aren't typical. Each charge has the spin that a search for lower electronic states found in our DFT code, and keeps it with the hole. Of the charges that stayed at the defect, those given are up to three that HSE06 has lowest as the Fermi level crosses the gap of Si, with the one at its top, and the neutral one of a bare O vacancy. None under −4 was tried, and those over +4 only for some impurities and added protons. The defect's own images are removed by that model too, with static permittivities, and its cell is lined up with the clean stack at the far atoms. The PAW files are F, H, O and Si_GW. VASP's warning from BRMIX comes once, as a charged cell's run starts from neutral atoms' densities, and is harmless there. Where mixing didn't settle, a run went on by direct minimisation, and any error from FEXCP is that first try's.", "known_errors": "Against measurements, this study's HSE06 values (r²SCAN's at metals) were off on average by 0.32 eV (28.4%) in 55 shifts of atoms at interfaces or defects (with the right sign in 50 of the 51 of 0.3 eV or more), 0.33 eV (12.1%) in 16 shifts between layers (with the right sign in 16 of the 16 of 0.3 eV or more) and 0.42 eV (42% of a typical shift of 1 eV) in 38 lines counted from another element's or from a metal's Fermi level. Our marks are 25% with nine right signs in ten for each of the first two groups, and 0.5 eV for the third. By those, the first misses. Without GeO₂'s values, whose miss led us to change Ge's PAW file, the first group was 0.29 eV (26.6%) off, and the first misses. 49 more measured values have no calculated one. A measured peak's assignment to a bonding is itself often inferred, and some were measured on another shell, as Ga's and Ge's 3d. Of the shifts in the first two groups, Si's 36 were 0.20 eV (10.8%) off; O's 12 were 0.50 eV (32.1%) off. As a test of the frozen core, HSE06's shifts between gas molecules were set against all-electron ΔSCF in PySCF: F 1s was, on average over 9 shifts, 0.05 eV (3%) off, mostly too large; Si 2p was, on average over 5 shifts, 0.26 eV (12%) too large; O 1s was, on average over 15 shifts, 0.02 eV (1%) off. In r²SCAN, a cell of twice the area moved six shifts in three clean stacks by up to 0.04 eV (4% of a shift of 1 eV), and a 4 × 4 mesh of k-points by up to 0.01. A shift between two layers includes this model's interface dipole. Its error can only be judged from the band offsets, which have the functional's own error too. In our DFT code's HSE06 its barrier for holes from Si into amorphous SiO₂, as a mean over its interfaces, is 0.91 eV (20%) under the median of 4 laboratories' measurements. Over this study's defects the size checks average 0.02, 0.03 and 0.07 eV at charges 0, ±1 and ±2 (about 9, 3 and 6% of the initial-state changes), though far-reaching forms have none. At ±3 and ±4, where few have one, the correction for the defect's images averages 0.4 eV (25%). No higher charge has one, so those are the least sure. ", "conventions": "A shift is positive where the binding energy is higher, and counts from a layer's mean line in the clean stack: Si 2p from that of the Si and O 1s from that of the amorphous SiO₂. A mean line is that of the layer's regular inner atoms, with their mean initial state and the mean screening of up to three of them. A shift's initial-state part is that of the core's Kohn–Sham level in the ground state, and its final-state part is the rest, which comes from how the hole is screened. Each binding energy is calculated as a difference from the same line in a gas, and put on an absolute scale by the measured F 1s at 694.23 eV in HF (as given in Huang, J. Chem. Theory Comput., 20, 7990, 2024), Si 2p at 107.3 eV in SiH₄ (as given in Ozaki, arXiv:1607.05544, 2016) and O 1s at 539.9 eV in H₂O (as given in Huang, J. Chem. Theory Comput., 20, 7990, 2024). A shift uses no measured value. The valence edge of Si is its bulk's, at the layer's middle in the clean stack, in each functional's own bands, and a crystal's includes spin–orbit coupling. Its distance from this cell's last filled level is our DFT code's, with r²SCAN's for PBEsol. A measurement from the Fermi level is higher by that level's height over the edge. An IAO charge is an atom's charge in our DFT code's intrinsic atomic orbitals, in HSE06, without the hole. Atoms keep their numbers in the clean stack. A depth counts from the plane that divides two layers, which an interface's own atoms can lie on either side of. Both interfaces are Si(110) under SiO₂. Added atoms follow the last. A change is an atom's binding energy with the defect, less its own in the clean stack. Places in Å count from the defect's centre, with z across the layers.", "mean_lines_of_the_clean_stack": [{"line": "Si 2p", "layer": "Si", "inner_atoms": 72, "of_which_a_hole_counts_in_the_mean": 1, "shift_eV": "the zero", "Si 2p binding energy from the valence edge of Si, eV": {"HSE06": 99.14, "r²SCAN": 99.28, "PBEsol": 99.59}, "standard_deviation_of_their_initial_state_shifts_in_PBEsol_eV": 0.04, "slope_of_the_layer's_initial_state_shifts_along_z_in_PBEsol_eV_per_nm": 0.02, "part of the line that is screening by the other layers, in the continuum model, eV": 0.02}, {"line": "Si 2p", "layer": "amorphous SiO₂", "inner_atoms": 17, "of_which_a_hole_counts_in_the_mean": 3, "shift_eV": {"HSE06": 3.9, "r²SCAN": 4.02, "PBEsol": 3.65}, "Si 2p binding energy from the valence edge of Si, eV": {"HSE06": 103.04, "r²SCAN": 103.3, "PBEsol": 103.24}, "standard_deviation_of_their_initial_state_shifts_in_PBEsol_eV": 0.13, "slope_of_the_layer's_initial_state_shifts_along_z_in_PBEsol_eV_per_nm": 0.04, "part of the line that is screening by the other layers, in the continuum model, eV": -0.26}, {"line": "O 1s", "layer": "amorphous SiO₂", "inner_atoms": 34, "of_which_a_hole_counts_in_the_mean": 3, "shift_eV": "the zero", "O 1s binding energy from the valence edge of Si, eV": {"HSE06": 532.06, "r²SCAN": 532.38, "PBEsol": 532.55}, "standard_deviation_of_their_initial_state_shifts_in_PBEsol_eV": 0.11, "slope_of_the_layer's_initial_state_shifts_along_z_in_PBEsol_eV_per_nm": 0.04, "part of the line that is screening by the other layers, in the continuum model, eV": -0.22}], "the_same_atoms_in_the_clean_stack": [{"atom": "Si8", "place": "0.7 Å into the Si from interface 2", "bonds_angstrom": {"H124": 1.479, "Si4": 2.341, "Si9": 2.352, "Si19": 2.353}, "iao_charge": 0.01, "Si 2p shift, eV": {"HSE06": -0.18, "r²SCAN": -0.16, "PBEsol": -0.19}, "parts_of_PBEsol's_shift_eV": {"initial_state": -0.5, "final_state": 0.31}}, {"atom": "O169", "place": "2.4 Å into the amorphous SiO₂ from interface 2", "bonds_angstrom": {"Si147": 1.621, "Si144": 1.622}, "bond_angles_degrees": [131], "iao_charge": -0.92, "O 1s shift, eV": {"HSE06": -0.3, "r²SCAN": -0.31, "PBEsol": -0.3}, "parts_of_PBEsol's_shift_eV": {"initial_state": -0.02, "final_state": -0.28}}], "with_the_defect": [{"charge": "0", "net_spin_moment_mu_B": 0, "Fermi levels at which our DFT code's HSE06 has it lowest of the charges that stayed at the defect, in eV over the valence edge of Si where that layer comes nearest, in a gap of 1.13 eV": [0.0, 1.13], "place": "0.1 Å into the Si from interface 2", "new_bonds_angstrom": {"Si8–F232": 1.6}, "atoms_with_a_hole": [{"atom": "F232", "which": "added", "place": "0.5 Å into the amorphous SiO₂ from interface 2", "bonds_angstrom": {"Si8": 1.602}, "iao_charge": -0.53, "F 1s binding energy from the valence edge of Si, eV": {"HSE06": 684.48, "r²SCAN": 684.85, "PBEsol": 684.96}}, {"atom": "Si8", "which": "bonded to the added F", "place": "0.8 Å into the Si from interface 2", "bonds_angstrom": {"F232": 1.602, "Si4": 2.338, "Si9": 2.354, "Si19": 2.359}, "iao_charge": 0.54, "Si 2p shift, eV": {"HSE06": 0.86, "r²SCAN": 0.86, "PBEsol": 0.75}, "parts_of_PBEsol's_shift_eV": {"initial_state": 0.32, "final_state": 0.43}, "change_eV": {"HSE06": 1.04, "r²SCAN": 1.02, "PBEsol": 0.93}, "parts_of_PBEsol's_change_eV": {"initial_state": 0.83, "final_state": 0.1}}, {"atom": "O169", "which": "3.3 Å from the defect's centre", "place": "2.5 Å into the amorphous SiO₂ from interface 2", "bonds_angstrom": {"Si147": 1.618, "Si144": 1.618}, "bond_angles_degrees": [132], "iao_charge": -0.91, "O 1s shift, eV": {"HSE06": -0.38, "r²SCAN": -0.37, "PBEsol": -0.36}, "parts_of_PBEsol's_shift_eV": {"initial_state": -0.12, "final_state": -0.24}, "change_eV": {"HSE06": -0.08, "r²SCAN": -0.07, "PBEsol": -0.07}, "parts_of_PBEsol's_change_eV": {"initial_state": -0.11, "final_state": 0.04}}], "near_atoms_angstrom": {"Si8": [-0.49, -0.03, 0.64], "F232": [0.49, 0.03, -0.64], "Si4": [-1.68, 1.98, 0.52], "Si9": [-1.73, -2.02, 0.55], "Si19": [0.83, -0.02, 2.59], "O192": [-1.92, -0.14, -2.23], "O200": [2.52, -1.8, -0.56], "O219": [2.57, 1.75, -0.65], "O216": [-2.35, 2.13, -0.99], "O169": [0.84, -1.92, -2.6], "O184": [-2.56, -2.25, -0.86], "O196": [0.76, 2.32, -2.6], "Si144": [1.74, -2.78, -1.57], "Si152": [-2.47, 1.37, -2.41], "Si135": [1.8, 2.89, -1.5], "O174": [0.73, -3.76, -0.75], "Si6": [3.49, 1.87, 0.72], "Si13": [-3.16, 1.95, 2.39], "Si17": [-3.16, -1.95, 2.44]}, "PBEsol's initial-state changes of the near atoms' lines, with no hole, eV": {"Si8 2p": 0.83, "Si4 2p": -0.04, "Si9 2p": -0.01, "Si19 2p": -0.02, "O192 1s": -0.04, "O200 1s": -0.07, "O219 1s": -0.1, "O216 1s": 0.01, "O169 1s": -0.11, "O184 1s": 0.01, "O196 1s": -0.08, "Si144 2p": -0.05, "Si152 2p": -0.01, "Si135 2p": -0.04, "O174 1s": -0.02, "Si6 2p": -0.04, "Si13 2p": 0.01, "Si17 2p": 0.03}}], "agreement_of_the_functionals_on_the_changes": {"margin": 0.1, "all methods": {"on_each_atom's_sign": {"agree": 1, "disagree": 0, "too_close_to_tell": 1}, "on_each_pair's_order": {"agree": 1, "disagree": 0}}, "r²SCAN against HSE06": {"on_each_atom's_sign": {"agree": 1, "disagree": 0, "too_close_to_tell": 1}, "on_each_pair's_order": {"agree": 1, "disagree": 0}, "mean_difference": -0.005, "mean_absolute_difference_as_percent_of_the_mean_size": 2.7, "mean_absolute_difference_in_changes_between_atoms_as_percent_of_their_mean_size": 2.7}, "PBEsol against HSE06": {"on_each_atom's_sign": {"agree": 1, "disagree": 0, "too_close_to_tell": 1}, "on_each_pair's_order": {"agree": 1, "disagree": 0}, "mean_difference": -0.05, "mean_absolute_difference_as_percent_of_the_mean_size": 10.7, "mean_absolute_difference_in_changes_between_atoms_as_percent_of_their_mean_size": 10.7}}, "median minutes for one hole on 32 CPUs, with each functional starting from the last one's orbitals": {"PBEsol": 3.0, "r²SCAN": 3.8, "HSE06": 12.9}, "run_times": ["single points of the ground state in VASP, in PBEsol, then r²SCAN, then HSE06, 2 runs (231 atoms): 1,434 to 1,509 s each on 32 vCPUs (AMD EPYC, Intel Xeon).", "single points with a core hole in VASP, in PBEsol, then r²SCAN, then HSE06, 12 runs (231 atoms): 803 to 1,592 s each on 32 vCPUs (AMD EPYC, Intel Xeon)."]}